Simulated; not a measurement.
{"formula": "Ba3V2O8", "space_group": "R-3m", "property": "infrared spectrum", "method": {"name": "r²SCAN, from the harmonic vibrations at Γ and the Born charges", "program": "dft", "known_error": "In our tests of r²SCAN on 200 measured infrared and Raman lines of 41 crystals, half of the frequencies were within 1.6% and nine in ten within 7%, soft ones worst, but no intensity was compared with a measurement."}, "notes": ["By symmetry, the optical modes are 5A1g + 6Eg, seen in Raman spectra alone; 5A2u + 6Eu, seen in infrared spectra alone; and A1u + A2g, seen in neither.", "The lines are at their harmonic, transverse frequencies. Stability away from Γ wasn't calculated. Only some are described one by one, mostly the strongest. Intensities are areas, averaged over directions and for a mole of the formula as it's written. A relative one has the largest as 100. Brackets give the direction of the field that is absorbed. Only the main shares of the kinetic energy are given. A line with no motion named may still stretch bonds.", "The remaining notes are on the crystal's structure and ground state.", "In our tests on thirteen oxides of pentavalent V, the gap in r²SCAN was from 13% narrower than the measured one to 30% wider, and more often wider."], "structure": {"cell": {"a": 5.79, "c": 21.345}, "sites": [["Ba", "3a", 0, 0, 0], ["Ba", "6c", 0, 0, 0.2051], ["V", "6c", 0, 0, 0.4072], ["O", "6c", 0, 0, 0.3277], ["O", "18h", 0.161, 0.839, 0.5657]], "relaxed_in": "r²SCAN", "starting_structure": "a measured one from the Crystallography Open Database"}, "values": {"infrared_active_lines": 11, "strongest_line_cm-1": 799, "its_intensity_km_per_mol": 4415, "total_intensity_km_per_mol": 8899, "highest_polar_longitudinal_frequency_cm-1": 935, "lines": [{"frequency_cm-1": 41, "symmetry": "Eu (⊥ c)", "relative_intensity": 3, "raman_active": false, "kinetic_energy": "Ba 66%, O 31%"}, {"frequency_cm-1": 103, "symmetry": "Eu (⊥ c)", "relative_intensity": 16, "raman_active": false, "kinetic_energy": "Ba 52%, O 36%"}, {"frequency_cm-1": 162, "symmetry": "A2u (∥ c)", "relative_intensity": 13, "raman_active": false, "kinetic_energy": "Ba 36%, O 34%, V 30%", "motion": "shifts VO₄ groups"}, {"frequency_cm-1": 166, "symmetry": "Eu (⊥ c)", "relative_intensity": 8, "raman_active": false, "kinetic_energy": "O 77%, Ba 17%", "motion": "turns VO₄ groups"}, {"frequency_cm-1": 377, "symmetry": "A2u (∥ c)", "relative_intensity": 4, "raman_active": false, "kinetic_energy": "O 79%, V 21%", "motion": "bends VO₄ groups"}, {"frequency_cm-1": 799, "symmetry": "Eu (⊥ c)", "relative_intensity": 100, "raman_active": false, "kinetic_energy": "O 64%, V 36%", "motion": "stretches V–O antisymmetrically"}, {"frequency_cm-1": 823, "symmetry": "A2u (∥ c)", "relative_intensity": 44, "raman_active": false, "kinetic_energy": "O 74%, V 26%", "motion": "stretches V–O antisymmetrically"}, {"frequency_cm-1": 872, "symmetry": "A2u (∥ c)", "relative_intensity": 11, "raman_active": false, "kinetic_energy": "O 94%", "motion": "stretches V–O"}], "all_absorbing_lines_cm-1": [41, 103, 136, 162, 166, 346, 358, 377, 799, 823, 872], "their_relative_intensities": [3, 16, 0, 13, 8, 0, 1, 4, 100, 44, 11]}, "ground_state": {"method": "r²SCAN", "program": "dft", "energy_above_hull_meV_per_atom": 0, "magnetic_order": "none"}, "notes_on_the_results": {"notes": ["The Born charges, as means over directions and each element's atoms, are 2.93 for Ba, 3.38 for V and −1.95 for O."]}, "run_times": {"this_property": ["r²SCAN DFPT Γ-point phonons, permittivity and Born charges with their ground state (13 atoms, 4×4×4 k-mesh, 4×4×4 k-mesh for the field's response in a reduced basis): 2.5 min on 16 vCPUs (AMD EPYC)."]}}